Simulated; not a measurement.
{"formula": "SrIrIn2", "space_group": "Cmcm", "property": "phonon spectrum", "method": {"name": "harmonic phonons by finite displacements in r²SCAN", "program": "The DFT code for the forces and phonopy 4.13 for the interpolation, with our own scripts for the force constants and sums", "known_error": "In our tests on crystals that r²SCAN makes metals without moments, the entropy at 298 K was typically 2% from the measured one and at worst 13% too low (13 crystals), the highest optical frequency at Γ, without any longitudinal shift, typically 4% and at worst 14% (14), and the zone's boundary wasn't tested."}, "notes": ["The force constants are from frozen waves at 12 distinct wavevectors, on a superlattice that is at least 15 Å across.", "The electrons are smeared by 0.15 eV, which weakens any anomaly that comes from the Fermi surface.", "The sums over the modes are given whether or not the crystal survives to each temperature, and leave out anharmonicity, thermal expansion and the electrons' part.", "The k-points can move a metal's low modes far: in our tests a denser mesh raised one by half in one metal, and made a large imaginary one real in another.", "An instability that the Fermi surface causes between the calculated wavevectors could be missed, as could a weak one to a uniform strain.", "The Debye temperature is that of a Debye spectrum with the same mean frequency, and can lie far from the usual one, which rests on the sound waves.", "The dispersion's lines are in the reciprocal axes of the conventional cell, and run from Γ up to the wave that doubles the primitive cell. A point with * is interpolated, which is least sure for the lowest branches, and can make a real mode imaginary.", "Wavevectors q are in the reciprocal axes of the conventional cell. After ≡ comes the shortest equivalent one.", "The values leave out spin–orbit coupling."], "values": {"has_imaginary_modes": false, "highest_frequency_cm-1": 171, "optical_frequencies_at_gamma_cm-1": [72, 74, 76, 88, 95, 96, 98, 101, 101, 105, 106, 127, 132, 135, 137, 137, 145, 149, 153, 154, 157], "frequencies_at_zone_boundary_cm-1": {"q = (0, 0, 1/2)": [38, 38, 52, 52, 70, 70, 92, 92, 92, 92, 100, 100, 109, 109, 123, 123, 127, 127, 145, 145, 151, 151, 162, 162], "q = (1, 0, 0) ≡ (0, 1, 0)": [43, 46, 56, 60, 63, 69, 81, 90, 94, 96, 102, 108, 110, 113, 121, 122, 125, 136, 141, 143, 150, 153, 157, 171], "q = (1/2, 1/2, 0)": [47, 58, 65, 68, 73, 81, 83, 84, 88, 92, 96, 105, 109, 111, 117, 118, 127, 132, 140, 154, 156, 157, 163, 169], "q = (1, 0, 1/2) ≡ (0, 1, 1/2)": [53, 53, 62, 62, 65, 65, 85, 85, 90, 90, 101, 101, 112, 112, 125, 125, 125, 125, 135, 135, 153, 153, 168, 168], "q = (1/2, 1/2, 1/2)": [60, 60, 66, 66, 71, 71, 83, 83, 95, 95, 102, 102, 102, 102, 122, 122, 133, 133, 145, 145, 155, 155, 166, 166]}, "dispersion_cm-1": {"(ζ, 0, 0)": {"ζ = 0": [0, 0, 0, 72, 74, 76, 88, 95, 96, 98, 101, 101, 105, 106, 127, 132, 135, 137, 137, 145, 149, 153, 154, 157], "ζ = 1/4*": [34, 44, 59, 71, 75, 76, 79, 86, 86, 90, 91, 106, 106, 106, 120, 125, 133, 138, 143, 147, 151, 158, 160, 160], "ζ = 1/2*": [50, 60, 64, 66, 73, 75, 83, 85, 88, 95, 98, 103, 105, 115, 116, 116, 127, 132, 141, 154, 155, 157, 163, 169], "ζ = 3/4*": [52, 54, 60, 66, 69, 69, 78, 91, 94, 94, 97, 100, 108, 110, 111, 120, 123, 142, 147, 148, 152, 153, 161, 166], "ζ = 1": [43, 46, 56, 60, 63, 69, 81, 90, 94, 96, 102, 108, 110, 113, 121, 122, 125, 136, 141, 143, 150, 153, 157, 171]}, "(0, ζ, 0)": {"ζ = 0": [0, 0, 0, 72, 74, 76, 88, 95, 96, 98, 101, 101, 105, 106, 127, 132, 135, 137, 137, 145, 149, 153, 154, 157], "ζ = 1/4*": [13, 16, 21, 71, 73, 76, 88, 89, 95, 98, 101, 105, 107, 108, 127, 128, 136, 137, 137, 145, 149, 151, 154, 161], "ζ = 1/2*": [26, 29, 41, 65, 72, 76, 81, 89, 95, 97, 101, 106, 110, 113, 122, 126, 134, 136, 139, 144, 150, 151, 156, 166], "ζ = 3/4*": [39, 39, 57, 58, 66, 73, 80, 89, 95, 96, 102, 107, 109, 116, 118, 124, 128, 136, 140, 143, 150, 153, 157, 169], "ζ = 1": [43, 46, 56, 60, 63, 69, 81, 90, 94, 96, 102, 108, 110, 113, 121, 122, 125, 136, 141, 143, 150, 153, 157, 171]}, "(0, 0, ζ)": {"ζ = 0": [0, 0, 0, 72, 74, 76, 88, 95, 96, 98, 101, 101, 105, 106, 127, 132, 135, 137, 137, 145, 149, 153, 154, 157], "ζ = 1/8*": [10, 14, 18, 66, 75, 80, 88, 92, 96, 98, 99, 103, 106, 109, 125, 129, 134, 136, 139, 146, 148, 153, 155, 158], "ζ = 1/4*": [19, 28, 35, 59, 71, 85, 86, 89, 96, 97, 97, 104, 106, 115, 119, 125, 131, 134, 142, 147, 148, 152, 158, 160], "ζ = 3/8*": [29, 40, 44, 58, 63, 80, 89, 90, 94, 96, 98, 102, 108, 113, 122, 122, 126, 131, 143, 146, 149, 152, 161, 162], "ζ = 1/2": [38, 38, 52, 52, 70, 70, 92, 92, 92, 92, 100, 100, 109, 109, 123, 123, 127, 127, 145, 145, 151, 151, 162, 162]}}, "density_of_states": {"bin_width_cm-1": 10, "percent_of_modes": [0, 0, 1, 1, 4, 6, 7, 7, 8, 10, 11, 8, 7, 6, 7, 9, 7, 0]}, "mean_frequency_cm-1": 106, "mean_frequency_by_element_cm-1": {"Sr": 108, "Ir": 94, "In": 112}, "debye_temperature_of_the_mean_frequency_K": 204, "widest_gap_cm-1": 0, "zero_point_energy_meV_per_atom": 19.8, "vibrational_free_energy_meV_per_atom": {"50 K": 19, "100 K": 12, "200 K": -16, "298 K": -56, "600 K": -222, "1000 K": -503}, "vibrational_entropy_J_per_K_mol_atoms": {"50 K": 6.9, "100 K": 18.6, "200 K": 34.0, "298 K": 43.6, "600 K": 60.8, "1000 K": 73.5}, "isochoric_heat_capacity_J_per_K_mol_atoms": {"50 K": 12.5, "100 K": 20.3, "200 K": 23.6, "298 K": 24.3, "600 K": 24.8, "1000 K": 24.9}, "isochoric_specific_heat_at_298_K_J_per_g_K": 0.191, "mean_on_site_force_constant_N_per_m": {"Sr": 64, "Ir": 115, "In": 95}, "rms_displacement_along_one_axis_at_298_K_Å": {"Sr": 0.105, "Ir": 0.091, "In": 0.098}, "rms_displacement_along_one_axis_at_0_K_Å": {"Sr": 0.045, "Ir": 0.034, "In": 0.039}, "rms_displacement_by_axis_at_298_K_Å": {"Sr": {"a": 0.109, "b": 0.094, "c": 0.111}, "Ir": {"a": 0.09, "b": 0.092, "c": 0.09}, "In": {"a": 0.092, "b": 0.11, "c": 0.09}}}, "structure": {"cell": {"a": 4.398, "b": 11.091, "c": 7.96}, "sites": [["Sr", "4c", 0, 0.0593, 0.25], ["Ir", "4c", 0, 0.7814, 0.25], ["In", "8f", 0, 0.3429, 0.054]], "relaxed_in": "r²SCAN", "starting_structure": "a calculated one from the Materials Project"}, "ground_state": {"method": "r²SCAN", "program": "dft", "energy_above_hull_meV_per_atom": 0, "magnetic_order": "none"}, "notes_on_the_results": {"notes": ["The zone's boundary is listed only where a wave doubles the cell. The softest mode there has 45% of its kinetic energy on In, 41% on Ir and 15% on Sr, and moves the atoms mostly along b.", "The spectrum has no gap wider than 6 cm⁻¹."]}, "run_times": {"this_property": ["r²SCAN single point (8 atoms, 576 k-points): 32 s on 4 vCPUs (AMD EPYC).", "r²SCAN single point, 64 runs: from 23 s (8 atoms, 576 k-points) to 6.0 min (48 atoms, 96 k-points) on 16 vCPUs (AMD EPYC), summing to 2.4 h.", "phonopy, phonon spectrum and thermal properties from given force constants (8 atoms): 2 s on 4 vCPUs (AMD EPYC).", "phonopy, phonon density of states from given force constants (8 atoms): 1 s on 4 vCPUs (AMD EPYC).", "phonopy, phonon dispersion from given force constants (8 atoms): 1 s on 4 vCPUs (AMD EPYC).", "Together these used 39 vCPU-hours."]}}